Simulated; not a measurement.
{"formula": "GdCoC", "space_group": "P4_2/mmc", "property": "electric field gradients and quadrupole couplings", "method": {"name": "r²SCAN", "program": "dft", "known_error": "In our tests on 74 crystals, none a known magnet or with a U, 83 quadrupole couplings lay typically 10% from the measured ones, but small ones can be far off, and in four salts with nearly degenerate d orbitals Fe's Mössbauer splittings were mostly 1.6 to 3 times too large."}, "notes": ["The gradients are for atoms at rest. Vzz is the tensor's principal value of largest size. A coupling is the size of eQVzz/h, for the isotope's tabulated quadrupole moment Q (Stone, IAEA, INDC(NDS)-0833, 2021).", "Spin–orbit coupling is left out, which can move the gradients at and beside Gd. In our tests it moved some heavy elements' by next to nothing, and Bi's in Bi₂Se₃ by over half.", "The gradient at Gd is less sure than the known error says: in our tests on three metals, Gd's was 0.4 to 1.6 times the measured one.", "The gradients are those of the magnetic state, whose order, uneven filling of the orbitals or slight distortion can give a site a gradient or an asymmetry that the structure's symmetry forbids. Where it makes a site's atoms differ, the largest is given. An NQR line leaves out the hyperfine field of that order, which would split it.", "The remaining notes are on the crystal's structure and ground state.", "r²SCAN can give a metal moments that are too large, or that the real one lacks, and can choose the wrong order."], "caution": "Some of these results are doubtful; see the notes after them.", "structure": {"cell": {"a": 3.643, "c": 7.082}, "sites": [["Gd", "2e", 0, 0, 0.25], ["Co", "2b", 0.5, 0.5, 0], ["C", "2c", 0, 0.5, 0]], "relaxed_in": "r²SCAN", "starting_structure": "a calculated one from the Materials Project"}, "values": {"sites": {"Gd": {"Vzz_1e21_V_per_m2": -12.3, "asymmetry": 0.0, "isotope": "155Gd", "quadrupole_coupling_size_MHz": 379, "highest_NQR_line_MHz": 189}, "Co": {"Vzz_1e21_V_per_m2": -8.47, "asymmetry": 0.17, "Vzz_axis": "at right angles to c (towards a neighbouring C)", "isotope": "59Co", "quadrupole_coupling_size_MHz": 86.0, "highest_NQR_line_MHz": 18.4}, "C": {"Vzz_1e21_V_per_m2": -2.64, "asymmetry": 0.06}}}, "ground_state": {"method": "r²SCAN", "program": "dft", "energy_above_hull_meV_per_atom": 0, "magnetic_order": "antiferromagnetic"}, "notes_on_the_results": {"notes": ["By Löwdin's projections, Co's d orbitals hold 7.68 electrons, and dxy + dx²−y² − (dxz + dyz)/2 − dz² is +0.55, with z along the axis of Vzz. These counts move charge from anions to cations, so they compare only between sites with like neighbours, and to about 0.03 electron. A positive imbalance makes Vzz more positive, but uneven p orbitals, which aren't counted, often outweigh it.", "At Gd and C, a coarser mesh of k-points may change the gradient by up to a quarter, or by 0.04 × 10²¹ V/m² where it is small."]}, "run_times": {"this_property": ["r²SCAN single point with electric field gradients, 2 runs (12 atoms, spin-polarised): 21 s (490 k-points) and 39 s (972 k-points) on 16 vCPUs (AMD EPYC).", "r²SCAN single point (12 atoms, 490 k-points, spin-polarised): 27 s on 16 vCPUs (AMD EPYC).", "Together these used 23 vCPU-minutes."]}}